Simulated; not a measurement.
{"what": "The passage of one Ta atom through monolayer 1T-PtSe₂ with one Se vacancy in the upper face.", "series": ["Metals through monolayer 1T-PtSe₂ with one Se vacancy in the upper face (the metal changes)", "Ta through openings in monolayer 1T-PtSe₂ (the opening changes)", "Ta through sheets with one chalcogen vacancy in the upper face (the sheet changes)"], "method": "Plane-wave PAW DFT in our DFT code, with a smooth cutoff about 570 eV, Gaussian smearing of 0.01 eV, a dipole correction and a search for lower electronic states at each minimum and top. Structures, and every value that names no other method, are from r²SCAN+rVV10 on Γ alone, at its own lattice constant. The values of HSE06+rVV10, rev-vdW-DF2, RPBE are single points at those structures, and not their own minima or saddles. HSE06's rVV10 has our DFT code's own fitted damping. RPBE has no dispersion. Each value under energies includes the change that r²SCAN+rVV10 gave on a Γ-centred 3×3 k-mesh. The periodic cell is neutral, with one guest, and the sheet free-standing, with no substrate, metal film or field. Energies are static, with no zero-point or thermal terms, and with collinear spin and no spin–orbit coupling.", "search": "The learned potential PET-MAD-S 1.6 proposed the structures: it dropped the atom on up to ten spots of each face (or of one, where they're alike) and put it at 16 random places in the sheet, all within 2.7 Å of the defect's middle, and relaxed 9 ways through, of which 3 had their minima relaxed in DFT. The minima and tops given here were then relaxed in r²SCAN+rVV10, with every atom free and the cell fixed, the tops by a climbing elastic band. The atom was also dropped into the widest channel, and straight over the potential's best landing, in r²SCAN+rVV10 itself. The path is the lowest over all those hops, which may be joined through copies by symmetry. Hops that looked far lower than the highest weren't climbed. No path was tried on which the atom stays behind in place of one of the sheet's, so a lower route may exist.", "lab_check": "The barriers are unchecked, as we found no measured one for a metal's passage through a known opening. Against related measurements, mostly on supported sheets or bulk crystals, r²SCAN+rVV10 missed two of our marks. Taking a top under the free atom's energy plus 0.3 eV as passable, it gave 4 of 5 reported outcomes (3 of them inferred with DFT's help), but not the only one that was blocked, Au at bilayer silica. For K on graphene it gave a binding 46% (0.46 eV) stronger, and a height just over 7% lower, than those on graphite, against marks of 25% and 7%. It met our marks on 6 bond lengths in graphene's holes (1.2% off on average; 4 are EXAFS fits of N-doped carbon powders) and on adatoms' sites and magnetism (5 of 6 right, but not Co's site).", "known_errors": "The search can miss a lower path or minimum. A second one, with other random starts and twice the effort, moved 5 of 58 random cases' barriers by over 0.1 eV: one down by 0.4 eV (53%), and four up by 8 to 14%. Another learned potential led DFT to a barrier over 0.1 eV lower in 2 of 27 (by 4 to 5%), and to such a deeper minimum in 1 of 28 (by 7% of its binding). Cells about twice as large moved 10 barriers by 0.05 eV on average (1.5% of their mean, but 45% of the smallest), and their binding energies by up to 7%, though the cases that depend most on the k-mesh weren't among them. In 4 cases VASP, on the same structures, differed by up to 0.02 eV in the barrier (at most 8%) and up to 0.13 eV in the binding energy (29% of that one).", "definitions": "A minimum counts if the guest has pulled none of the sheet's atoms from its place and lies within 3.5 Å of the defect's axis, or else only where no other was found. A landing is the lowest such one that an atom dropped from that side relaxed into, which can lie within the sheet, or at which the proposed paths stopped at over 1.8 Å from the middle on that side, if the way from there has the same top. A barrier is the path's top over that landing, so it leaves out the energy to get away again afterwards. The binding energy is the free atom's and the empty sheet's, less that of the deepest minimum that counts, which needn't lie on the path. A height is over the sheet's middle plane, as that lies about the atom. The solid metal is bcc Ta.", "doubts": ["Some of these results are doubtful; see the notes after them."], "empty_sheet": {"cell": "Pt16Se31", "unstrained_lattice_constant_A": 3.684, "faces_are_alike": false, "widest_straight_channel_radius_to_the_nuclei_A": 2.09, "cell_moment_muB": {"r²SCAN+rVV10": 0.0, "HSE06+rVV10": 0.0, "rev-vdW-DF2": 0.0, "RPBE": 0.0}, "highest_filled_and_lowest_empty_level_from_the_upper_vacuum_eV": {"r²SCAN+rVV10": [-5.75, -4.65], "HSE06+rVV10": [-5.93, -4.52]}, "about": "This is the lowest form that was found from starts near the plain cut. One whose atoms have hopped to other sites could be lower.", "largest_move_as_the_opening_relaxed_A": 0.09}, "free_atom_moment_muB": {"r²SCAN+rVV10": 3.0, "HSE06+rVV10": 3.0, "rev-vdW-DF2": 3.0, "RPBE": 3.0}, "outcome": "On the way from below the atom meets a trap, out of which it has to climb about 0.8 eV in r²SCAN+rVV10, more than the barrier from that side. In r²SCAN+rVV10 the cell's moment is 1 μB at the upper landing and 3 at the top, so the barrier assumes that the spin changes freely on the way. In its deepest minimum the guest has opened a bond of the sheet, and pushed one Pt 1.6 Å from its site. That minimum still counts, as each atom keeps at least half of its bonds.", "energies": {"barrier_from_above_eV": {"r²SCAN+rVV10": 3.44, "HSE06+rVV10": 3.59, "rev-vdW-DF2": 2.95, "RPBE": 2.68}, "barrier_from_below_eV": {"r²SCAN+rVV10": 0.11, "HSE06+rVV10": 0.17, "rev-vdW-DF2": 0.08, "RPBE": 0.08}, "binding_energy_eV": {"r²SCAN+rVV10": 7.87, "HSE06+rVV10": 7.79, "rev-vdW-DF2": 7.56, "RPBE": 6.65}, "top_over_the_free_atom_eV": {"r²SCAN+rVV10": -4.13, "HSE06+rVV10": -3.96, "rev-vdW-DF2": -4.19, "RPBE": -3.43}, "top_over_the_deepest_minimum_eV": {"r²SCAN+rVV10": 3.74, "HSE06+rVV10": 3.84, "rev-vdW-DF2": 3.37, "RPBE": 3.22}, "deepest_minimum_over_the_solid_metal_eV": {"r²SCAN+rVV10": 0.43}, "top_over_the_solid_metal_eV": {"r²SCAN+rVV10": 4.18}}, "agreement": {"barrier_from_above": "The 4 functionals span 0.91 eV (26% of r²SCAN+rVV10's value), and agree on the sign.", "binding_energy": "The 4 functionals span 1.22 eV (16% of r²SCAN+rVV10's value), and agree on the sign.", "top_over_the_free_atom": "The 4 functionals span 0.76 eV (18% of r²SCAN+rVV10's value), and agree on the sign."}, "rates": {"about": "log₁₀ of the passages a second of an atom at the upper landing, by Arrhenius's law with an assumed, and not calculated, attempt frequency of 10¹³ per second. It leaves out getting away on the far side, and the atom's leaving by easier ways.", "at_100_C": {"r²SCAN+rVV10": -33.5, "HSE06+rVV10": -35.5, "rev-vdW-DF2": -26.8, "RPBE": -23.2, "spread_in_decades": 12.3}, "at_400_C": {"r²SCAN+rVV10": -12.8, "HSE06+rVV10": -13.9, "rev-vdW-DF2": -9.1, "RPBE": -7.1, "spread_in_decades": 6.8}}, "landing_from_above": {"height_A": 1.07, "nearest_neighbours_A": {"Pt": [2.45, 2.45, 2.45]}, "guest_hirshfeld_moment_muB": 0.92, "guest_bader_charge_e": 1.45, "largest_move_of_a_sheet_atom_A": 0.23, "cell_moment_muB": {"r²SCAN+rVV10": 1.0, "HSE06+rVV10": 1.0, "rev-vdW-DF2": 1.0, "RPBE": 1.0}, "highest_filled_and_lowest_empty_level_from_the_upper_vacuum_eV": {"r²SCAN+rVV10": [-5.34, -4.3], "HSE06+rVV10": [-5.79, -4.12]}}, "landing_from_below": {"height_A": -2.11, "nearest_neighbours_A": {"Se": [2.38, 2.38, 2.38], "Pt": [2.92, 2.92, 2.92]}, "guest_hirshfeld_moment_muB": 0.94, "guest_bader_charge_e": 1.39, "largest_move_of_a_sheet_atom_A": 0.32, "cell_moment_muB": {"r²SCAN+rVV10": 3.0, "HSE06+rVV10": 3.0, "rev-vdW-DF2": 3.0, "RPBE": 3.0}, "highest_filled_and_lowest_empty_level_from_the_upper_vacuum_eV": {"r²SCAN+rVV10": [-5.14, -4.72], "HSE06+rVV10": [-5.5, -4.59]}}, "deepest_minimum": {"height_A": 0.03, "nearest_neighbours_A": {"Pt": [2.42, 2.55, 2.55], "Se": [2.56, 2.56]}, "guest_hirshfeld_moment_muB": 0.09, "guest_bader_charge_e": 1.86, "sheet_bonds_opened": ["Pt–Se from 2.47 to 3.85 Å", "Pt–Se from 2.47 to 3.85 Å"], "largest_move_of_a_sheet_atom_A": 1.57, "cell_moment_muB": {"r²SCAN+rVV10": 1.0, "HSE06+rVV10": 1.0, "rev-vdW-DF2": 1.0, "RPBE": 1.0}, "highest_filled_and_lowest_empty_level_from_the_upper_vacuum_eV": {"r²SCAN+rVV10": [-5.3, -4.91], "HSE06+rVV10": [-5.61, -4.77]}}, "top_of_the_path": {"height_A": -2.03, "nearest_neighbours_A": {"Se": [2.38, 2.39, 2.4], "Pt": [2.84, 2.93, 2.93]}, "guest_hirshfeld_moment_muB": 0.91, "guest_bader_charge_e": 1.41, "largest_move_of_a_sheet_atom_A": 0.56, "cell_moment_muB": {"r²SCAN+rVV10": 3.0, "HSE06+rVV10": 3.0, "rev-vdW-DF2": 3.0, "RPBE": 3.0}, "highest_filled_and_lowest_empty_level_from_the_upper_vacuum_eV": {"r²SCAN+rVV10": [-5.13, -4.82], "HSE06+rVV10": [-5.47, -4.67]}, "energy_of_bending_the_sheet_alone_eV": 1.91}, "lower_minimum_with_an_atom_of_the_sheet_out_of_its_place": {"under_the_deepest_that_counts_eV": 1.45, "height_A": -0.17, "from_the_axis_A": 2.33, "nearest_neighbours_A": {"Pt": [2.46], "Se": [2.5, 2.53, 2.58, 2.69, 2.77]}, "sheet_bonds_opened": ["Pt–Se from 2.47 to 3.45 Å", "Pt–Se from 2.50 to 3.52 Å", "Pt–Se from 2.52 to 5.01 Å", "Pt–Se from 2.47 to 3.36 Å", "Pt–Se from 2.50 to 3.59 Å"], "sheet_bonds_made": ["Pt–Pt from 3.62 to 2.58 Å", "Pt–Pt from 3.62 to 2.59 Å"]}, "lower_minimum_away_from_the_opening": {"under_the_deepest_that_counts_eV": 0.23, "height_A": 0.23, "from_the_axis_A": 3.59, "nearest_neighbours_A": {"Se": [2.45, 2.45, 2.48, 2.79], "Pt": [2.46, 3.1, 3.1]}, "sheet_bonds_opened": ["Pt–Se from 2.52 to 3.17 Å", "Pt–Se from 2.52 to 3.29 Å", "Pt–Se from 2.50 to 4.34 Å", "Pt–Se from 2.50 to 4.34 Å"]}, "path": {"about": "From above to below, in r²SCAN+rVV10, without the finer mesh. Energies count from the landing from above, and the images' include the smearing's entropy.", "steps": [{"minimum_eV": 0.0, "height_A": 1.07, "nearest_neighbours_A": {"Pt": [2.45, 2.45, 2.45]}}, {"hop": "climbed", "top_eV": 3.0, "images_height_A": [1.07, 0.24, -0.15, -0.96, -2.03, -2.11], "images_eV": [0.0, 0.63, 0.33, 1.55, 3.0, 2.9], "images_cell_moment_muB": [1.0, 1.0, 1.0, 1.0, 3.0, 3.0], "its_dips_relaxed": [{"minimum_eV": -0.19, "height_A": 0.03, "nearest_neighbours_A": {"Pt": [2.42, 2.55, 2.55], "Se": [2.56, 2.56]}}]}, {"minimum_eV": 2.9, "height_A": -2.11, "nearest_neighbours_A": {"Se": [2.38, 2.38, 2.38], "Pt": [2.92, 2.92, 2.92]}}], "crosses_this_far_from_the_axis_A": 0.6}, "structures": {"about": "Cartesian positions in Å, from r²SCAN+rVV10, of the guest and of 24 of the sheet's atoms about its way.", "cell": [[14.737, 0.0, 0.0], [-7.368, 12.763, 0.0], [0.0, 0.0, 17.0]], "empty": ["Pt -1.81 1.04 -0.08", "Se -1.84 -1.06 -1.37", "Pt -3.67 4.24 0.03", "Se -1.80 3.12 1.31", "Se -3.71 2.14 -1.32", "Pt 0.00 -2.09 -0.08", "Se 1.81 -3.12 1.31", "Se 0.00 -4.29 -1.31", "Pt 1.81 1.04 -0.08", "Se 3.61 0.00 1.31", "Se 1.84 -1.06 -1.37", "Pt 0.00 4.24 -0.02", "Se 1.80 3.13 1.31", "Se 0.00 2.12 -1.37", "Se -1.85 5.31 -1.32", "Pt 3.67 -2.12 -0.02", "Pt 3.67 4.24 0.03", "Se 3.71 2.14 -1.32", "Se 1.85 5.31 -1.32", "Pt -5.50 1.06 0.03", "Se -3.61 0.00 1.31", "Se -5.52 -1.05 -1.32", "Pt -3.67 -2.12 -0.02", "Se -1.81 -3.12 1.31"], "landing_from_above": ["Ta 0.00 0.00 1.04", "Pt -1.89 1.09 -0.07", "Se -1.86 -1.07 -1.36", "Pt -3.69 4.26 0.02", "Se -1.83 3.16 1.32", "Se -3.88 2.24 -1.44", "Pt 0.00 -2.18 -0.07", "Se 1.82 -3.17 1.32", "Se 0.00 -4.47 -1.44", "Pt 1.89 1.09 -0.07", "Se 3.65 0.01 1.32", "Se 1.86 -1.07 -1.36", "Pt 0.00 4.26 0.00", "Se 1.83 3.16 1.32", "Se 0.00 2.14 -1.36", "Se -1.85 5.32 -1.31", "Pt 3.69 -2.13 0.00", "Pt 3.69 4.26 0.02", "Se 3.88 2.24 -1.44", "Se 1.85 5.32 -1.31", "Pt -5.54 1.07 0.02", "Se -3.65 0.01 1.32", "Se -5.53 -1.06 -1.31", "Pt -3.69 -2.13 0.00", "Se -1.82 -3.17 1.32"], "landing_from_below": ["Ta 0.00 0.00 -2.33", "Pt -1.84 1.06 -0.33", "Se -1.98 -1.14 -1.65", "Pt -3.69 4.24 0.05", "Se -1.83 3.00 1.24", "Se -3.94 2.27 -1.45", "Pt 0.00 -2.13 -0.33", "Se 1.68 -3.09 1.24", "Se 0.00 -4.55 -1.45", "Pt 1.84 1.06 -0.33", "Se 3.52 0.08 1.24", "Se 1.98 -1.14 -1.65", "Pt 0.00 4.28 0.14", "Se 1.83 3.00 1.24", "Se 0.00 2.28 -1.65", "Se -1.82 5.33 -1.22", "Pt 3.70 -2.14 0.14", "Pt 3.69 4.24 0.05", "Se 3.94 2.27 -1.45", "Se 1.82 5.33 -1.22", "Pt -5.51 1.07 0.05", "Se -3.52 0.08 1.24", "Se -5.52 -1.09 -1.22", "Pt -3.70 -2.14 0.14", "Se -1.68 -3.09 1.24"], "deepest_minimum": ["Ta -0.57 0.33 0.12", "Pt -2.37 1.37 1.35", "Se -1.87 -1.10 -1.55", "Pt -3.64 4.28 0.20", "Se -1.63 3.62 1.64", "Se -3.54 2.05 -0.89", "Pt -0.04 -2.14 -0.20", "Se 1.74 -3.13 1.20", "Se 0.05 -4.52 -1.54", "Pt 1.83 1.11 -0.20", "Se 3.58 0.05 1.20", "Se 1.83 -1.06 -1.46", "Pt 0.03 4.29 -0.08", "Se 1.87 3.17 1.19", "Se 0.02 2.17 -1.55", "Se -1.90 5.31 -1.29", "Pt 3.65 -2.11 -0.06", "Pt 3.73 4.24 -0.09", "Se 3.94 2.22 -1.54", "Se 1.88 5.28 -1.46", "Pt -5.53 1.01 0.20", "Se -3.95 -0.39 1.64", "Se -5.55 -1.01 -1.29", "Pt -3.70 -2.17 -0.09", "Se -1.81 -3.20 1.19"], "top_of_the_path": ["Ta -0.07 0.08 -2.27", "Pt -1.87 1.06 -0.30", "Se -2.03 -1.12 -1.58", "Pt -3.69 4.25 0.05", "Se -1.82 3.01 1.22", "Se -3.86 2.22 -1.39", "Pt -0.04 -2.10 -0.32", "Se 1.68 -3.08 1.23", "Se -0.01 -4.51 -1.44", "Pt 1.88 1.08 -0.33", "Se 3.52 0.08 1.24", "Se 1.92 -1.10 -1.68", "Pt -0.01 4.25 0.05", "Se 1.83 3.02 1.21", "Se 0.25 2.39 -1.80", "Se -1.85 5.33 -1.26", "Pt 3.69 -2.14 0.14", "Pt 3.69 4.24 0.04", "Se 3.97 2.28 -1.46", "Se 1.84 5.34 -1.26", "Pt -5.49 1.06 0.09", "Se -3.58 0.02 1.34", "Se -5.53 -1.10 -1.19", "Pt -3.73 -2.17 0.17", "Se -1.69 -3.09 1.26"]}, "notes_on_the_results": {"doubts": ["The finer k-mesh moved r²SCAN+rVV10's barrier from 3.00 to 3.44 eV, so it probably depends on the cell's size too."]}, "run_times": ["relaxation with r²SCAN+rVV10 in our DFT code (3 atoms): 9 s on 8 vCPUs (AMD EPYC).", "starting structures, relaxed by the learned potential PET-MAD-S 1.6 (47 atoms): 26 s on 4 vCPUs (AMD EPYC).", "r²SCAN+rVV10 relaxations in our DFT code, with searches for lower electronic states, 34 runs (47 to 48 atoms): 102 to 1,226 s each on 16 vCPUs (AMD EPYC, Intel Xeon).", "a search for resting places and paths, by the learned potential PET-MAD-S 1.6 (48 atoms): 964 s on 8 vCPUs (AMD EPYC).", "r²SCAN+rVV10 climbing elastic band in our DFT code, with a search for lower electronic states at its top, 12 runs (48 atoms): 980 to 2,204 s each on 16 vCPUs (AMD EPYC).", "single points in our DFT code, with searches for lower electronic states, by r²SCAN+rVV10, rev-vdW-DF2, RPBE, 6 runs (1 to 48 atoms): 94 to 2,259 s each on 16 vCPUs (AMD EPYC).", "HSE06+rVV10 single point in our DFT code, started from r²SCAN+rVV10's, with searches for lower electronic states, 6 runs (1 to 48 atoms): 23 to 79 s each on one H200.", "single points in our DFT code, with searches for lower electronic states, by r²SCAN+rVV10 (47 atoms): 165 s on 16 vCPUs (AMD EPYC).", "r²SCAN+rVV10 relaxation of the solid metal in our DFT code (1 atoms): 21 s on 8 vCPUs (AMD EPYC)."]}